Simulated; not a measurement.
{"material": "amorphous SiO₂/largely crystalline HfO₂ with an oxide layer of 75% Be and 25% Ta", "family": "dipole layers between amorphous silica and largely crystalline hafnia", "design": {"dopant": "Be", "codopant": "Ta", "share": 25}, "added_cations_1e14_per_cm2": {"Be": 5.44, "Ta": 1.81}, "method": "Learned potentials made this structure. NEP89 quenched the two films, and PET-MAD relaxed them, and then, with every mass set to 25 u, melted the middle of the stack at 5000 K, held it at 3200 K for 4.5 ps, cooled it to 1400 K in 9 ps and then to 100 K, and relaxed it. r²SCAN in our DFT code at 500 eV (PAW, Γ point, dipole correction) then relaxed it for up to 12 steps, towards 0.12 eV/Å. Atoms tagged 0 stayed where the potentials put them, and those tagged 2 moved as one body. The undoped stacks' and crystalline oxides' values were calculated beforehand in our DFT code, with the same PAW files. A threshold shift is the vacuum step of a blank, which is the same stack with a layer of HfO₂, less this stack's.", "check_against_measurements": {"summary": "This method missed its check against measured shifts twice. At first, against the stack with no layer, only three of La, Al, Y, Mg and Sc had the right sign, where four were asked. The blank was brought in after that, and Ti, Ta, Sr and three lanthanides were tried, the last with Y standing in for them in the melt. Differences between layers were then 0.32 V off (root mean square), where 0.25 was allowed and predicting no change gives 0.44. Against the blank, ten of the 11 shifts were too negative, and two of the three measured as positive weren't reproduced. The most negative shift was about twice the largest reported for it, and for the four new elements with negative measured shifts, differences were no better than predicting none. So the check supports a large change's direction, and not its size. Most measured doses are unknown, and two values are inferred from abstracts. The other elements, and the gap, thickness and energy, are unchecked.", "properties": {"threshold shift": {"bar": "missed, with differences between layers 0.32 V off, where 0.25 was allowed and predicting no change gives 0.44, and two of three measured positive shifts not reproduced", "least_change_taken_as_resolved": "0.75 V"}}}, "limits": "There is no silicon channel, gate metal or fixed charge, and the layer was put at the interface by hand. The potentials have no explicit long-range electrostatics. PET-MAD's energies favour large dipoles more than r²SCAN's do, so it probably exaggerates differences between layers. The slab's free faces can set its gap. The melt's height is fixed by an assumed volume for each oxide, which the added thickness mostly repeats.", "zero_of_the_shifts": "The blank only adds HfO₂ to HfO₂, which should shift nothing, yet its vacuum step lies 0.26 ± 0.05 V from that of the stack with no layer, for an unknown cause. So the zero of these shifts is unsure by about that much, and those from the blank were mostly more negative than the measured ones.", "cells": 128, "threshold_shift_V": {"mean": 0.172, "standard_error": 0.075}, "added_thickness_angstrom": {"mean": 1.651, "standard_error": 0.021}, "slab_gap_r2SCAN_plus_HSE06_opening_eV": {"mean": 4.857, "standard_error": 0.049}, "energy_per_cation_from_crystalline_oxide_eV": {"mean": 0.479, "standard_error": 0.031}, "single_cells_shifts_V": [0.28, 0.32, 0.24, -1.59, -0.13, 1.22, 0.07, 0.72, 0.09, 0.66, 0.6, -1.16, -0.68, -0.49, -0.03, 0.55, 0.38, -0.77, 0.89, 0.6, -0.89, 0.68, 1.03, 0.63, 0.16, -0.82, 0.42, 0.41, -0.52, 0.65, 0.64, -1.06, 0.27, -0.18, 1.23, 0.93, -0.07, -0.64, 1.26, -1.05, -0.39, 1.57, -1.08, 2.11, 0.59, 0.47, -0.15, 1.68, 0.14, 1.09, 0.31, -1.17, -0.52, 1.16, 1.86, 0.45, -0.17, 0.93, -0.14, -1.3, 0.48, 0.52, 1.75, 0.05, -1.17, -0.72, 1.59, -0.56, -0.56, -0.03, 0.27, -1.03, -1.02, 0.87, 0.02, -0.75, -0.37, -0.09, -1.24, -0.84, -0.48, -0.16, 0.11, 0.43, 1.36, 0.77, 0.16, 0.25, 0.21, 0.32, 0.67, 0.64, 1.5, -0.41, -0.5, 0.42, -1.64, 1.73, -0.03, -1.58, -0.7, 0.67, 0.69, 0.07, 0.77, -0.31, 0.8, 0.94, 0.11, 0.16, 0.05, 1.52, -0.44, -1.55, 0.21, -0.57, 1.32, -0.77, -0.27, 1.46, 0.27, 2.25, 0.55, 1.09, -0.84, -0.07, 1.16, 0.17], "report": "Means over 128 cells, each ± its standard error. Of its oxygens, 46% also bind Si and 57% Hf. Its depths have a standard deviation of 2.1 Å.\nTa: effective coordination number 4.8, with Ta–O bonds of 1.93 Å. Of its oxygens, 27% also bind Si and 64% Hf. Its depths have a standard deviation of 1.5 Å.\nAgainst the stack with no layer, Si–O–Si bridges change by −2.5 ± 0.2 a cell, and oxygens on just one Si by +5.2 ± 0.4. Against the blank, whose HfO₂ itself opens about two bridges, they change by −0.5 ± 0.2 and +1.1 ± 0.4.\nThickness added to the stack with no layer: +1.65 ± 0.02 Å. The melt was held 1.58 Å taller, by an assumed 21.8 Å³ for each added cation with its oxygen, so this thickness mostly repeats an input.\nGap of the whole slab: 4.86 ± 0.05 eV, against 5.09 in the blank. It is r²SCAN's mean of 3.75 eV, plus the 1.10 eV that HSE06 adds in 4 of the cells.\nIn r²SCAN the highest filled state lies 94% on O, with 25% in the two unmelted outer layers. In r²SCAN the lowest empty state lies 38% on O, 31% on Hf, 28% on Ta, with 32% in the two unmelted outer layers. A state's shares are as our DFT code divides it among the atoms, and another division would give other shares.\nEnergy to take in a cation from BeO (space group 186, relaxed in r²SCAN in VASP) and Ta₂O₅ (space group 15, relaxed in r²SCAN in VASP): +0.48 ± 0.03 eV. It includes what the fast quench leaves in the glass.\nr²SCAN's root mean square force on the melted atoms was 0.19 eV/Å before it relaxed them. The largest force left in a cell has a median of 0.10 eV/Å, and is at most 1.17.", "run_times": ["melt and quench of 2 cells with the learned potential PET-MAD, 64 runs (163 atoms): 3,108 to 7,064 s each on 4 vCPUs (AMD EPYC).", "r²SCAN relaxation in our DFT code, 128 runs (163 atoms): 104 to 1,560 s each on 16 vCPUs (AMD EPYC, Intel Xeon).", "HSE06 single point in our DFT code, 4 runs (163 atoms): 369 to 661 s each on 16 vCPUs (AMD EPYC, Intel Xeon)."]}